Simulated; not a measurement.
{"formula": "BaCo2V2O8", "space_group": "R-3", "property": "dielectric response", "method": {"name": "r²SCAN+U (U = 2.3 eV on Co and 1 eV on V) finite displacements for the vibrations and the Born charges, by forces and Berry phases, and HSE06 perturbation theory for the electronic permittivity, at 0 K, in its magnetic order", "program": "dft", "known_error": "In our tests of this method on magnetic insulators in which HSE06 gave a value, most of them with a U, the electronic permittivity was typically 5% from the measured one (12 crystals, whose mean errors reached 10%), and the static one typically 7% (15, many measured at room temperature, whose mean errors reached 21%)."}, "notes": ["Perturbation theory here doesn't take r²SCAN with spin, so the electronic permittivity is HSE06's, on the same structure.", "The indices and the reflectance, at normal incidence, hold well below the gap and above the vibrations, and the polarisability is by Clausius and Mossotti's relation. A single permittivity is a mean over directions, and the single index and the reflectance follow from the mean electronic permittivity. The principal indices are listed lowest first, and the birefringence is their spread.", "Tensors have x along a and y in the plane of a and b, and a Born tensor is that of the atom at its site's listed position, with a row for each direction of the field. An element's sites are numbered in the structure's order.", "The listed frequencies are harmonic, at Γ and transverse, with each degenerate set given once. Stability away from Γ wasn't calculated.", "The remaining notes are on the crystal's structure and ground state.", "In our tests on oxides, the gap in r²SCAN with a U missed measured ones by 0.5 eV on average, and was about as often too wide as too narrow.", "r²SCAN+U can choose the wrong magnetic order, or give one to a crystal that really has none."], "caution": "The crystal's structure or ground state is in some doubt; see the notes after the results.", "structure": {"cell": {"a": 5.077, "c": 22.474}, "sites": [["Ba", "3a", 0, 0, 0], ["Co", "6c", 0, 0, 0.1714], ["V", "6c", 0, 0, 0.4238], ["O", "6c", 0, 0, 0.35], ["O", "18f", 0.014, 0.3323, 0.1135]], "relaxed_in": "r²SCAN+U (U = 2.3 eV on Co and 1 eV on V)", "starting_structure": "a calculated one from the Open Quantum Materials Database"}, "values": {"static_permittivity": 11.1, "electronic_permittivity": 4.08, "ionic_permittivity": 7.0, "refractive_index": 2.02, "principal_refractive_indices": [1.976, 2.043, 2.043], "birefringence": 0.068, "reflectance_below_the_gap": 0.114, "electronic_polarisability_Å3_per_formula_unit": 20.2, "static_permittivity_tensor": [[11.2, 0, 0], [0, 11.2, 0], [0, 0, 10.9]], "electronic_permittivity_tensor": [[4.18, 0, 0], [0, 4.18, 0], [0, 0, 3.9]], "born_charges_e": [{"site": "Ba", "mean": 2.81, "tensor": [[2.77, 0.08, 0], [-0.08, 2.77, 0], [0, 0, 2.88]]}, {"site": "Co", "mean": 2.36, "tensor": [[2.47, -0.03, 0], [0.03, 2.47, 0], [0, 0, 2.13]]}, {"site": "V", "mean": 3.85, "tensor": [[3.95, 0.01, 0], [-0.01, 3.95, 0], [0, 0, 3.66]]}, {"site": "O1", "mean": -1.72, "tensor": [[-1.04, 0, 0], [0, -1.04, 0], [0, 0, -3.1]]}, {"site": "O2", "mean": -1.96, "tensor": [[-1.64, -0.86, 0.54], [-0.85, -2.87, 0.8], [0.42, 0.59, -1.38]]}], "infrared_active_frequencies_cm-1": [84, 95, 166, 225, 246, 361, 371, 401, 409, 714, 777, 896], "permittivity_that_each_adds": [1.69, 1.5, 0.61, 0.26, 1.05, 0.25, 0.01, 0.19, 0.01, 1.11, 0.16, 0.15], "other_optical_frequencies_cm-1": [149, 151, 185, 220, 255, 356, 358, 401, 418, 735, 820, 949], "highest_polar_longitudinal_frequency_cm-1": 965}, "ground_state": {"method": "r²SCAN+U", "program": "dft", "energy_above_hull_meV_per_atom": 8, "magnetic_order": "antiferromagnetic"}, "notes_on_the_results": {"notes": ["Of the 7.00 that the ions add to the mean permittivity, 1.69 comes from the vibration at 84 cm⁻¹ (kinetic energy 71% Ba, 14% Co and 10% O), 1.50 from that at 95 cm⁻¹ (70% Ba and 17% O) and 1.11 from that at 714 cm⁻¹ (63% O and 37% V). The polar vibrations' mean frequency, weighted by what each adds and taken over inverse squares, is 123 cm⁻¹.", "The lowest optical vibration's kinetic energy is 71% Ba, 14% Co and 10% O, and the highest one's 70% O and 30% V.", "The structure's symmetry forbids piezoelectricity.", "For comparison, the crystal was relaxed again and calculated wholly in PBEsol, with a U of 3.32 eV on Co and 2.4 eV on V. Its volume there is 2.2% smaller. Its gap on the k-mesh is then 2.25 eV. That gives a mean electronic permittivity of 4.92 and a static one of 12.8, with the lowest vibration at 79 cm⁻¹. That relaxation, and any run in PBEsol with phonons or Berry phases, count in this record's times, but not in its values.", "The remaining notes are on the crystal's structure and ground state.", "The crystal lies 8 meV per atom above another structure of this formula, a measured one (COD 1560796) in space group I4_1/acd."]}, "run_times": {"this_property": ["r²SCAN+U finite-difference Γ-point phonons with their ground state (13 atoms, 81 k-points, spin-polarised): 10 min on 16 vCPUs (Intel Xeon).", "r²SCAN+U single point with Berry-phase polarisation, 14 runs (13 atoms, 6×6×6 k-mesh, spin-polarised): 19 to 79 s each on 16 vCPUs (Intel Xeon), summing to 11 min.", "HSE06 single point (13 atoms, 32 k-points, spin-polarised): 2.2 min on 16 vCPUs (Intel Xeon).", "HSE06 DFPT permittivity and Born charges with their ground state (13 atoms, 32 k-points, further k-points of its own for the field's response, spin-polarised): 6.5 min on 16 vCPUs (Intel Xeon).", "PBEsol+U single point, 5 runs (13 atoms, spin-polarised): from 10 s (32 k-points, light settings) to 58 s (256 k-points) on 4 vCPUs (Intel Xeon), summing to 1.9 min.", "PBEsol+U search for the lowest filling of the orbitals, 2 runs (13 atoms, 25 k-points, spin-polarised, light settings): 11 to 48 s each on 4 vCPUs (Intel Xeon).", "PBEsol+U relaxation (13 atoms, 64 k-points, spin-polarised, 6 steps): 35 s on 4 vCPUs (Intel Xeon).", "PBEsol+U single point with band energies, 3 runs (13 atoms, 256 k-points, spin-polarised): from 21 s (bands at 45 k-points) to 28 s (bands at 52 k-points) on 16 vCPUs (Intel Xeon), summing to 76 s.", "PBEsol+U DFPT Γ-point phonons, permittivity and Born charges with their ground state (13 atoms, 81 k-points, 200-point k-mesh for the field's response in a reduced basis, 600-point k-mesh for the sum of the electric susceptibility, spin-polarised): 15 min on 16 vCPUs (Intel Xeon).", "Together these used 13 vCPU-hours."]}}